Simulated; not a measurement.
{"formula": "NiP2O7", "space_group": "P-1", "property": "orbital make-up of the electronic states", "method": {"name": "r²SCAN+U (U = 2.4 eV on Ni), with Löwdin's projections of the states", "program": "our DFT code", "known_error": "In our tests on eleven compounds of Cr to Ni, VASP's U, which acts on other orbitals than our DFT code's, gave the d states 1 to 9 points more of the valence edge, in one made the lowest empty state another band's, and moved the d states' centre up by up to 0.4 eV and the anion's p down by up to 0.6 in the five where those were compared, while another choice of orbitals often changes a share by 10 to 60% of itself."}, "notes": ["Our DFT code projects the states on free atoms' orbitals, made orthogonal by Löwdin's method, and our own script averages over energy, so counts and shares are approximate.", "A shell's centre is the mean energy of the middle 80% of its filled states, over all its element's atoms, and its marks are the means around their 10% and 90% points. Its count includes its share of the bonds, so a formally empty shell has one too.", "What a shell has below the lowest energy that is counted, as in the 2s bands of N, O and F, is left out, so its count can be short.", "Energies are from the valence-band top, and states are counted down to −12 eV. A shell may have gaps between its marks, so its centre is a mean and needn't be a level. Weight in a distant band can pull a mark far out, and the centre too.", "The U lowers the filled states of the shell that it acts on and raises the empty ones, so these figures depend on its size.", "The shares of the highest filled and the lowest empty state are means over any states that are degenerate with them. Those within 0.3 eV can differ, since a flatter band nearby can outweigh that state.", "The rest of the states lies in shells that aren't named, such as most elements' outer s, or in no orbital, as between the atoms. Most metals' empty p shells aren't projected on, so their neighbours' counts and shares take in part of that weight.", "The remaining notes are on the crystal's structure and ground state.", "In our tests on oxides, the gap in r²SCAN with a U missed measured ones by 0.5 eV on average, and was about as often too wide as too narrow.", "r²SCAN+U can choose the wrong magnetic order, or give one to a crystal that really has none."], "caution": "The crystal's structure or ground state is in some doubt; see the notes after the results.", "structure": {"cell": {"a": 6.441, "b": 6.516, "c": 6.695, "alpha": 89.3, "beta": 113.36, "gamma": 94.08}, "sites": [["Ni", "2i", 0.1045, 0.357, 0.2044], ["P", "2i", 0.2216, 0.8524, 0.2454], ["P", "2i", 0.3487, 0.6137, 0.6572], ["O", "2i", 0.0603, 0.6688, 0.1305], ["O", "2i", 0.118, 0.0527, 0.2378], ["O", "2i", 0.1917, 0.6619, 0.7643], ["O", "2i", 0.2522, 0.4145, 0.5248], ["O", "2i", 0.3494, 0.7938, 0.4927], ["O", "2i", 0.4002, 0.9054, 0.1509], ["O", "2i", 0.4091, 0.4007, 0.1879]], "relaxed_in": "r²SCAN+U (U = 2.4 eV on Ni)", "starting_structure": "a calculated one from the Alexandria database"}, "values": {"filled_shells": {"Ni 3d": {"electrons_per_atom": 8.1, "centre_eV": -2.55, "lower_mark_eV": -5.4, "upper_mark_eV": -0.7}, "P 3p": {"electrons_per_atom": 1.0, "centre_eV": -5.28, "lower_mark_eV": -9.3, "upper_mark_eV": -2.0}, "O 2p": {"electrons_per_atom": 4.9, "centre_eV": -3.03, "lower_mark_eV": -6.8, "upper_mark_eV": -0.7}}, "shares_within_0.3_eV_of_the_valence_band_top_percent": {"O 2p": 85, "Ni 3d": 14, "the rest": 1}, "shares_within_0.3_eV_of_the_conduction_band_bottom_percent": {"O 2p": 86, "Ni 3d": 13, "the rest": 1}, "shares_of_the_highest_filled_state_percent": {"O 2p": 80, "Ni 3d": 18, "P 3p": 1, "the rest": 1}, "shares_of_the_lowest_empty_state_percent": {"O 2p": 88, "Ni 3d": 10, "the rest": 1}, "other_spins_edge_below_the_valence_band_top_eV": 0.18, "other_spins_edge_above_the_conduction_band_bottom_eV": 6.28, "top_and_bottom_have_opposite_spins": false}, "ground_state": {"method": "r²SCAN+U", "program": "our DFT code", "energy_above_hull_meV_per_atom": 222, "magnetic_order": "ferromagnetic"}, "notes_on_the_results": {"notes": ["The remaining notes are on the crystal's structure and ground state.", "Another structure of this formula, one from the Materials Project in space group P2_1, lies 30 meV per atom below the crystal.", "The electrons with a U may settle in several states, and this is the lowest that a search found in this cell."]}, "run_times": {"this_property": ["Our DFT code, r²SCAN+U single point with density of states (20 atoms, 5×5×5 k-mesh, 810-point k-mesh for the density of states, spin-polarised): 4.8 min on 16 vCPUs (Intel Xeon)."]}}